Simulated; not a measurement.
{"formula": "NpPtSb", "space_group": "F-43m", "property": "magnetic ordering temperature, exchange couplings and magnons", "method": {"name": "r²SCAN fit to collinear orders' energies, with a classical Monte Carlo", "program": "The DFT code and UppASD 6.0.2", "known_error": "Our tests had too few crystals with such spins to give its error."}, "notes": ["The couplings are from the energies of collinear orders, with the relaxed crystal held. 12 runs were made, in cells of up to 12 atoms. The k-meshes have 72 to 108 points.", "The Curie–Weiss temperature is much rougher than an ordering temperature, and can have the wrong sign where couplings compete.", "With the same couplings, quantum spins S would have mean-field and Curie–Weiss temperatures (S + 1)/S times as large as these classical ones.", "The remaining notes are on the crystal's structure and ground state.", "A partly filled 5f shell has several states in r²SCAN, and a calculation can end in one that is up to 0.1 eV per atom above the lowest, with another gap and another ranking of the magnetic orders.", "The ground state's moments on neptunium are the spins alone, without the orbital moments that spin–orbit coupling brings. The real moments on neptunium, and their order, may be quite different, or they may vanish.", "With spin–orbit coupling a gap in r²SCAN is usually too narrow, so it needn't be nearer the real one than the gap without.", "r²SCAN can choose the wrong magnetic order, or give one to a crystal that really has none."], "caution": "Some of these results are doubtful; see the notes after them.", "structure": {"cell": {"a": 6.69}, "sites": [["Np", "4a", 0, 0, 0], ["Pt", "4c", 0.25, 0.25, 0.25], ["Sb", "4b", 0.5, 0.5, 0.5]], "relaxed_in": "r²SCAN", "starting_structure": "a calculated one from the Open Quantum Materials Database"}, "values": {"neel_temperature_K": null}, "ground_state": {"method": "r²SCAN", "program": "dft", "energy_above_hull_meV_per_atom": 0, "magnetic_order": "antiferromagnetic"}, "notes_on_the_results": {"notes": ["Because of the f moments of Np, none of the figures below is given as a value.", "They are fitted to E = −Σ J e·e over pairs of unit vectors, so a positive J favours parallel spins. There are 3 couplings, out to 8.2 Å, which take in those of longer bonds. The fit misses the energies by 0.48 meV per spin, where those energies span 23 meV per spin. So large a misfit could hide weak couplings that matter, so the results are rough. The spins are Np 4.0 μB, by the orders' net moments. Spin–orbit coupling is left out, and the functional describes the f moments of Np badly, so what follows may be far from the truth.", "The chief couplings in meV, each with the first atom's number of such neighbours and how their spins lie: Np–Np −2.35 (12 at 4.73 Å, 67% opposed), −0.51 (6 at 6.69 Å, parallel), −0.26 (24 at 8.19 Å, 67% opposed).", "All of one atom's couplings add up to: Np +8.40 meV. In such a sum each counts as positive where it favours this order. In the model, parallel spins lie 23 meV per spin above this order, with the structure held.", "In the model this order is stable against every small turn, so no spiral, canting or other order lies lower.", "In a classical Monte Carlo (UppASD) it orders at 15 K, against 32 K in mean field. Couplings that oppose this order cancel 63% of those that favour it. The Monte Carlo's figure is sensitive to errors in that share. The Curie–Weiss temperature is −145 K for these classical spins.", "Magnons, by UppASD's linear spin-wave theory without anisotropy: their band is 8.4 meV wide, and long waves travel at 4.0 km/s in the fastest direction and 2.5 in the slowest.", "The remaining notes are on the crystal's structure and ground state.", "Without spin–orbit coupling, a narrow gap in r²SCAN of a compound of Sb, Te, Hg or Tl can be too wide as well as too narrow."]}, "run_times": {"this_property": ["r²SCAN single point, 12 runs (spin-polarised): from 29 s (6 atoms, 108 k-points) to 3.9 min (12 atoms, 72 k-points) on 4 vCPUs (Intel Xeon), summing to 22 min.", "UppASD, classical Heisenberg Monte Carlo temperature scan with the model's ground state and spin waves (2 spins and 42 couplings per cell, supercells of some thousands of spins): 19 s on 16 vCPUs (Intel Xeon).", "Together these used 95 vCPU-minutes."]}}